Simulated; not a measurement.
{"formula": "AgBSe2", "space_group": "P-1", "property": "electronic permittivity and Born charges", "method": {"name": "HSE06 perturbation theory, with the ions held, on the structure from r²SCAN+rVV10", "program": "dft", "known_error": "In our tests of HSE06 on 19 crystals without moments, the electronic permittivity was typically 2% from the measured one, and at worst 35% too low."}, "notes": ["The indices and the reflectance, at normal incidence, hold well below the gap and above the vibrations, and the polarisability is by Clausius and Mossotti's relation. A single permittivity is a mean over directions, and the single index and the reflectance follow from the mean electronic permittivity. The principal indices are listed lowest first, and the birefringence is their spread.", "Tensors have x along a and y in the plane of a and b, and a Born tensor is that of the atom at its site's listed position, with a row for each direction of the field. An element's sites are numbered in the structure's order.", "The structure's stability wasn't tested in HSE06.", "The remaining notes are on the crystal's structure and ground state.", "r²SCAN+rVV10 puts Cu's and Ag's filled d levels too high, so such a compound's gap is typically 0.6 to 1.1 eV too narrow, and can close."], "caution": "Some of these results are doubtful; see the notes after them.", "structure": {"cell": {"a": 4.411, "b": 7.189, "c": 7.056, "alpha": 59.59, "beta": 85.59, "gamma": 88.16}, "sites": [["Ag", "2i", 0.245, 0.1204, 0.5056], ["B", "2i", 0.1033, 0.5802, 0.6024], ["Se", "2i", 0.1013, 0.7085, 0.2771], ["Se", "2i", 0.2682, 0.6894, 0.7714]], "relaxed_in": "r²SCAN+rVV10", "starting_structure": "a calculated one from the Alexandria database"}, "values": {"electronic_permittivity": 5.4, "refractive_index": 2.32, "principal_refractive_indices": [2.107, 2.303, 2.539], "birefringence": 0.432, "reflectance_below_the_gap": 0.159, "electronic_polarisability_Å3_per_formula_unit": 13.6, "electronic_permittivity_tensor": [[5.57, 0.48, 0.17], [0.48, 6.14, 0.2], [0.17, 0.2, 4.47]], "born_charges_e": [{"site": "Ag", "mean": 0.87, "tensor": [[1.16, 0.23, -0.25], [0.1, 0.96, -0.15], [-0.08, -0.12, 0.48]]}, {"site": "B", "mean": 1.34, "tensor": [[0.98, 0.86, 0.74], [1.04, 2.4, 0.77], [0.36, 0.5, 0.64]]}, {"site": "Se1", "mean": -0.83, "tensor": [[-0.4, -0.45, -0.18], [-0.57, -1.5, -0.2], [-0.02, -0.17, -0.59]]}, {"site": "Se2", "mean": -1.38, "tensor": [[-1.74, -0.64, -0.32], [-0.56, -1.86, -0.42], [-0.26, -0.21, -0.53]]}]}, "ground_state": {"method": "r²SCAN+rVV10", "program": "dft", "energy_above_hull_meV_per_atom": 117, "magnetic_order": "none"}, "notes_on_the_results": {"notes": ["Light that passes straight through the layers has indices of 2.303 and 2.529, which differ by 0.227.", "Where the gap without exact exchange is narrow or closed, as it is here, HSE06's electronic permittivity can be far off.", "The remaining notes are on the crystal's structure and ground state.", "Another structure of this formula, one built by analogy with a form of CuBSe₂, in space group I-42d, lies 71 meV per atom below the crystal."]}, "run_times": {"this_property": ["HSE06 single point (8 atoms, 45 k-points): 41 s on 16 vCPUs (Intel Xeon).", "HSE06 DFPT permittivity and Born charges with their ground state (8 atoms, 45 k-points, 640-point k-mesh for the field's response in a reduced basis, 1,200-point k-mesh for the sum of the electric susceptibility, 12-point k-mesh for the exact exchange in that response): 17 min on 32 vCPUs (Intel Xeon).", "Together these used 9.4 vCPU-hours."]}}